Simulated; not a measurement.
{"material": "amorphous AlPO₄ on SiGe₃", "family": "amorphous insulators on silicon, germanium and other cubic channels", "design": {"channel": "SiGe3", "host": "Al", "guest": "P", "share": 0.5, "nitrogen": 0}, "what": "one periodic stack of amorphous AlPO₄ and SiGe₃(001), with two interfaces", "formula": "Al23Ge64O108P23Si24", "method": "A stack is periodic, with two abrupt interfaces on SiGe₃(001), and has no native oxide, interlayer, hydrogen or fixed charge. The insulator has just enough extra anions to take the electrons of the faces' cut bonds. The channel is an unstrained, ordered cell of eight atoms, and not a random alloy. The insulator was melted and quenched between the faces by the learned potential PET-MAD, with every mass set to 25 u, under restraints that keep the channel whole, its back bonds free of anions, the anions apart and the film unpolarised. Then r²SCAN relaxed it for up to about eight steps at one k-point, with the channel's inner planes held, and lined up the two sides by the potentials at their atoms. The insulator's edges are medians over 6 cells of the glass alone, which PET-MAD quenched and r²SCAN relaxed. They are from PBE0 with 1/ε∞ of exact exchange, in one snapshot of PET-MAD's zero-point and 300 K vibrations. The channel's edges are HSE06's at r²SCAN's lattice, with the valence edge raised as spin–orbit coupling raises r²SCAN's. The code is our DFT code, but for the channel's lattice and spin–orbit shift and the glass's ε∞, which are VASP's.", "check_against_measurements": {"summary": "This method failed its check, against internal photoemission from one group on 12 channels and photoemission from seven groups on silicon. Between channels, a change in the insulator's conduction edge over the channel's valence edge was 0.68 eV off (root mean square), where 0.5 was allowed and predicting no change gives 0.70. A change of insulator was 0.69 eV off for electrons, against 0.64, and 0.87 for holes, against 0.92. Without silica, both were about twice as far off as predicting no change. Against internal photoemission, the conduction edges of insulators other than silica lay 0.5 eV too low on silicon, on average, and 0.5 eV too high on germanium. Barriers for holes were 0.7 eV too high on average, and Al₂O₃'s and HfO₂'s on silicon 0.9 to 2.3 eV too high. Nine of the alloy channels weren't compared, SiGe among them. The channel's gap, which the barrier for electrons subtracts, is unchecked, as are the density, the permittivity and the bonds.", "properties": {}}, "caveats": ["The potential feels no long-range field, and it sets where the ions near the interface end up, and so the interface's dipole. Melting eight pairs again in r²SCAN moved their mean barriers by up to 0.7 eV, and the standard errors leave that out.", "A stack has a gap if r²SCAN gives it over 0.3 eV at its one k-point. The others are averaged in, and the mean is unsound if they are the majority.", "By our own rule, a cell is partly crystallised if its cations' strongest Bragg peak is over half a perfect crystal's. Glassy ones have 0.15 to 0.4 of it, and some lie between.", "The hybrid's gaps of these glasses can miss those of real films by about 2 eV either way. Silica's is 9.9 eV against a measured 8.9 (Afanas'ev and Stesmans, 2000)."], "this_stack": {"electron_barrier_ev": 5.145, "hole_barrier_ev": 3.102, "r2scan_gap_at_one_k_point_ev": 0.104}, "mean_of_all_stacks": {"electron_barrier_ev": 3.928, "hole_barrier_ev": 4.32, "percent_with_a_gap": 50.0}, "partly_crystallised": false, "strongest_bragg_peak_of_the_cations": 0.18, "mean_atom_of_the_channel_faces": {"bonds_to_insulator_anions": 1.938, "bonds_to_insulator_cations": 0.0, "bonds_along_the_face": 0.0, "share_with_under_four_bonds": 0.125}, "largest_force_left_ev_angstrom": 0.026, "quench_ps": 14.1, "structure_from_learned_potential": {"lattice_angstrom": [[11.229, 0.0, 0.0], [0.0, 11.229, 0.0], [0.0, 0.0, 33.233]], "sites_fractional": [["Ge", 0.9625, 0.9541, 0.4298], ["Ge", 0.2738, 0.2511, 0.4127], ["Ge", 0.0439, 0.5196, 0.4231], ["Ge", 0.241, 0.744, 0.4221], ["Ge", 0.5315, 0.0109, 0.4115], ["Ge", 0.7075, 0.237, 0.4253], ["Ge", 0.4695, 0.4835, 0.4157], ["Ge", 0.7486, 0.7556, 0.4112], ["Ge", 0.381, 0.114, 0.3728], ["Ge", 0.3682, 0.6314, 0.3762], ["Ge", 0.8744, 0.1259, 0.3893], ["Ge", 0.8822, 0.6136, 0.3817], ["Si", 0.133, 0.3762, 0.378], ["Si", 0.1183, 0.8771, 0.3827], ["Si", 0.6207, 0.3759, 0.3782], ["Si", 0.638, 0.881, 0.3688], ["Si", 0.2419, 0.9934, 0.3383], ["Si", 0.249, 0.4999, 0.3365], ["Si", 0.7624, 0.0117, 0.3369], ["Si", 0.7504, 0.497, 0.3393], ["Ge", 0.9984, 0.2494, 0.3415], ["Ge", 0.0018, 0.7482, 0.3392], ["Ge", 0.5021, 0.2522, 0.3355], ["Ge", 0.5014, 0.7532, 0.336], ["Ge", 0.1264, 0.1236, 0.2957], ["Ge", 0.3736, 0.3764, 0.2957], ["Ge", 0.1264, 0.6236, 0.2957], ["Ge", 0.3736, 0.8764, 0.2957], ["Ge", 0.6264, 0.1236, 0.2957], ["Ge", 0.8736, 0.3764, 0.2957], ["Ge", 0.6264, 0.6236, 0.2957], ["Ge", 0.8736, 0.8764, 0.2957], ["Ge", 0.0014, 0.9986, 0.2525], ["Ge", 0.2486, 0.2514, 0.2525], ["Ge", 0.0014, 0.4986, 0.2525], ["Ge", 0.2486, 0.7514, 0.2525], ["Ge", 0.5014, 0.9986, 0.2525], ["Ge", 0.7486, 0.2514, 0.2525], ["Ge", 0.5014, 0.4986, 0.2525], ["Ge", 0.7486, 0.7514, 0.2525], ["Ge", 0.3736, 0.1236, 0.2102], ["Ge", 0.3736, 0.6236, 0.2102], ["Ge", 0.8736, 0.1236, 0.2102], ["Ge", 0.8736, 0.6236, 0.2102], ["Si", 0.1264, 0.3764, 0.2102], ["Si", 0.1264, 0.8764, 0.2102], ["Si", 0.6264, 0.3764, 0.2102], ["Si", 0.6264, 0.8764, 0.2102], ["Si", 0.2486, 0.9986, 0.1689], ["Si", 0.2486, 0.4986, 0.1689], ["Si", 0.7486, 0.9986, 0.1689], ["Si", 0.7486, 0.4986, 0.1689], ["Ge", 0.0014, 0.2514, 0.1689], ["Ge", 0.0014, 0.7514, 0.1689], ["Ge", 0.5014, 0.2514, 0.1689], ["Ge", 0.5014, 0.7514, 0.1689], ["Ge", 0.1264, 0.1236, 0.1267], ["Ge", 0.3736, 0.3764, 0.1267], ["Ge", 0.1264, 0.6236, 0.1267], ["Ge", 0.3736, 0.8764, 0.1267], ["Ge", 0.6264, 0.1236, 0.1267], ["Ge", 0.8736, 0.3764, 0.1267], ["Ge", 0.6264, 0.6236, 0.1267], ["Ge", 0.8736, 0.8764, 0.1267], ["Ge", 0.9999, 0.9972, 0.084], ["Ge", 0.2546, 0.2463, 0.0816], ["Ge", 0.9989, 0.4992, 0.0799], ["Ge", 0.2456, 0.7524, 0.0855], ["Ge", 0.501, 0.0018, 0.0797], ["Ge", 0.7483, 0.2522, 0.0824], ["Ge", 0.497, 0.5036, 0.0851], ["Ge", 0.7553, 0.7492, 0.0823], ["Ge", 0.3724, 0.1218, 0.0329], ["Ge", 0.3602, 0.6165, 0.0426], ["Ge", 0.8678, 0.1173, 0.04], ["Ge", 0.8662, 0.6208, 0.034], ["Si", 0.135, 0.3748, 0.0396], ["Si", 0.1543, 0.9012, 0.0445], ["Si", 0.6243, 0.3877, 0.0445], ["Si", 0.6418, 0.8828, 0.0402], ["Si", 0.2527, 0.0653, 0.9721], ["Si", 0.2691, 0.4763, 0.9943], ["Si", 0.7605, 0.9935, 0.9911], ["Si", 0.7305, 0.4767, 0.9911], ["Ge", 0.0336, 0.2132, 0.0054], ["Ge", 0.026, 0.7648, 0.015], ["Ge", 0.4867, 0.2842, 0.002], ["Ge", 0.5004, 0.7513, 0.013], ["O", 0.58, 0.5616, 0.8055], ["Al", 0.6558, 0.1789, 0.926], ["O", 0.6232, 0.2194, 0.7442], ["O", 0.0186, 0.2031, 0.7793], ["O", 0.1845, 0.8349, 0.8098], ["O", 0.2885, 0.8553, 0.5632], ["P", 0.965, 0.8873, 0.941], ["P", 0.5756, 0.7538, 0.8882], ["O", 0.1921, 0.4689, 0.7665], ["O", 0.7105, 0.0265, 0.7012], ["O", 0.9588, 0.6586, 0.6411], ["O", 0.4992, 0.0064, 0.5734], ["O", 0.3459, 0.2586, 0.7654], ["O", 0.0177, 0.1394, 0.5528], ["O", 0.073, 0.6302, 0.9035], ["Al", 0.8953, 0.3429, 0.9377], ["P", 0.8685, 0.7016, 0.7549], ["O", 0.2392, 0.4549, 0.5048], ["P", 0.5759, 0.9193, 0.5957], ["O", 0.8209, 0.8983, 0.8316], ["O", 0.3746, 0.3585, 0.4364], ["O", 0.2743, 0.7092, 0.9154], ["O", 0.0073, 0.973, 0.8003], ["O", 0.7275, 0.8289, 0.6683], ["P", 0.2343, 0.1774, 0.498], ["Al", 0.0224, 0.2596, 0.8287], ["O", 0.368, 0.5197, 0.8138], ["P", 0.7144, 0.6963, 0.682], ["P", 0.874, 0.945, 0.7934], ["O", 0.484, 0.4454, 0.7535], ["O", 0.8664, 0.9006, 0.9751], ["O", 0.6402, 0.6708, 0.4357], ["O", 0.8706, 0.8414, 0.7597], ["O", 0.0356, 0.4243, 0.5431], ["P", 0.4208, 0.8525, 0.482], ["O", 0.4716, 0.8414, 0.8889], ["O", 0.1332, 0.9338, 0.7421], ["Al", 0.5101, 0.2952, 0.7666], ["O", 0.8914, 0.4527, 0.666], ["O", 0.3573, 0.4807, 0.6215], ["O", 0.9279, 0.7316, 0.4907], ["P", 0.1127, 0.4053, 0.5067], ["P", 0.4645, 0.5501, 0.7825], ["O", 0.1772, 0.3149, 0.8265], ["O", 0.5667, 0.2509, 0.9596], ["O", 0.7643, 0.3602, 0.5377], ["O", 0.8891, 0.3381, 0.8277], ["O", 0.4096, 0.9619, 0.5063], ["P", 0.1653, 0.8201, 0.5766], ["O", 0.1295, 0.0828, 0.0001], ["O", 0.2853, 0.0803, 0.599], ["O", 0.4707, 0.8882, 0.4394], ["P", 0.2035, 0.8847, 0.7032], ["O", 0.7005, 0.9137, 0.5714], ["O", 0.7822, 0.6432, 0.7824], ["P", 0.2022, 0.596, 0.9111], ["P", 0.9779, 0.8361, 0.5109], ["O", 0.6797, 0.5357, 0.5037], ["O", 0.0077, 0.243, 0.9515], ["P", 0.8008, 0.9958, 0.5532], ["O", 0.9566, 0.4043, 0.7513], ["O", 0.2296, 0.1528, 0.9347], ["P", 0.6369, 0.9367, 0.679], ["O", 0.225, 0.0683, 0.5222], ["O", 0.9026, 0.2752, 0.5995], ["Al", 0.2764, 0.2012, 0.81], ["Al", 0.0454, 0.5143, 0.7723], ["O", 0.4621, 0.5312, 0.4679], ["O", 0.9222, 0.4427, 0.8985], ["O", 0.3776, 0.1981, 0.8508], ["O", 0.0161, 0.9397, 0.4807], ["O", 0.112, 0.2786, 0.7178], ["O", 0.0641, 0.5317, 0.8257], ["O", 0.3793, 0.627, 0.6787], ["O", 0.4353, 0.6645, 0.7598], ["O", 0.3197, 0.8348, 0.7176], ["Al", 0.3945, 0.3935, 0.4933], ["O", 0.7699, 0.0634, 0.5173], ["Al", 0.2207, 0.4718, 0.8246], ["O", 0.2286, 0.1472, 0.4514], ["O", 0.5392, 0.7979, 0.6053], ["O", 0.2447, 0.5096, 0.8796], ["O", 0.4925, 0.3653, 0.8875], ["O", 0.5447, 0.3606, 0.5125], ["Al", 0.579, 0.6338, 0.4816], ["O", 0.6849, 0.7943, 0.913], ["O", 0.1791, 0.5467, 0.664], ["O", 0.0266, 0.0033, 0.9332], ["Al", 0.7511, 0.1439, 0.7352], ["O", 0.1023, 0.9122, 0.6021], ["O", 0.8267, 0.6839, 0.7107], ["O", 0.6041, 0.1243, 0.4397], ["O", 0.0325, 0.4439, 0.4704], ["O", 0.6977, 0.479, 0.8654], ["O", 0.1243, 0.7909, 0.6836], ["O", 0.1239, 0.2658, 0.5], ["O", 0.2911, 0.9381, 0.9546], ["O", 0.0466, 0.7935, 0.9608], ["Al", 0.5849, 0.4844, 0.9031], ["O", 0.7098, 0.0554, 0.9519], ["O", 0.2998, 0.7905, 0.47], ["O", 0.5306, 0.8825, 0.6989], ["Al", 0.7968, 0.7951, 0.8722], ["P", 0.1471, 0.944, 0.7898], ["Al", 0.0833, 0.1431, 0.9163], ["P", 0.9923, 0.2747, 0.7408], ["O", 0.3798, 0.3927, 0.9824], ["O", 0.8463, 0.06, 0.5922], ["P", 0.3154, 0.5139, 0.6622], ["O", 0.9941, 0.656, 0.7564], ["O", 0.6535, 0.499, 0.9514], ["O", 0.4713, 0.7748, 0.964], ["O", 0.6139, 0.992, 0.6365], ["O", 0.8609, 0.5228, 0.5928], ["P", 0.6744, 0.3985, 0.5066], ["O", 0.5527, 0.2894, 0.8189], ["Al", 0.1673, 0.0403, 0.6272], ["O", 0.9151, 0.8401, 0.9027], ["O", 0.5272, 0.629, 0.8972], ["O", 0.6437, 0.7472, 0.8465], ["O", 0.7437, 0.617, 0.6463], ["Al", 0.7091, 0.6032, 0.8293], ["P", 0.4991, 0.2548, 0.8594], ["O", 0.3465, 0.2478, 0.5066], ["O", 0.1433, 0.6313, 0.4385], ["Al", 0.4446, 0.7313, 0.711], ["O", 0.777, 0.2724, 0.9104], ["O", 0.8501, 0.6523, 0.8564], ["O", 0.8255, 0.8776, 0.4341], ["O", 0.0331, 0.1226, 0.6299], ["O", 0.2123, 0.0598, 0.7996], ["O", 0.8466, 0.3944, 0.9836], ["Al", 0.3667, 0.8257, 0.9296], ["O", 0.2118, 0.9933, 0.6762], ["O", 0.0944, 0.8044, 0.5347], ["Al", 0.3438, 0.0058, 0.5583], ["O", 0.8869, 0.2138, 0.7197], ["Al", 0.8924, 0.3935, 0.5669], ["O", 0.5038, 0.7582, 0.5], ["Al", 0.1114, 0.6743, 0.6478], ["P", 0.8758, 0.5507, 0.6378], ["P", 0.961, 0.1538, 0.5923], ["O", 0.6019, 0.6694, 0.7029], ["Al", 0.2467, 0.3549, 0.7336], ["O", 0.5787, 0.1614, 0.8805], ["Al", 0.8063, 0.3683, 0.868], ["O", 0.8078, 0.0471, 0.7757], ["O", 0.0326, 0.169, 0.87], ["O", 0.3244, 0.4086, 0.6928], ["Al", 0.9761, 0.5645, 0.8689], ["O", 0.7212, 0.3442, 0.4654], ["O", 0.2053, 0.532, 0.9543], ["O", 0.8982, 0.8944, 0.5445], ["O", 0.163, 0.7009, 0.5978]]}, "structure_after_r2scan": {"lattice_angstrom": [[11.229, 0.0, 0.0], [0.0, 11.229, 0.0], [0.0, 0.0, 33.233]], "sites_fractional": [["Ge", 0.9597, 0.9553, 0.4315], ["Ge", 0.2717, 0.2531, 0.4129], ["Ge", 0.0436, 0.52, 0.4238], ["Ge", 0.2367, 0.742, 0.4221], ["Ge", 0.5331, 0.0105, 0.4126], ["Ge", 0.7038, 0.2391, 0.4264], ["Ge", 0.4674, 0.4816, 0.418], ["Ge", 0.7477, 0.7548, 0.4143], ["Ge", 0.3796, 0.1128, 0.3745], ["Ge", 0.3696, 0.6311, 0.378], ["Ge", 0.8738, 0.1286, 0.3913], ["Ge", 0.8807, 0.6142, 0.3836], ["Si", 0.1334, 0.3794, 0.3782], ["Si", 0.1155, 0.8771, 0.3839], ["Si", 0.619, 0.3759, 0.3791], ["Si", 0.6392, 0.8785, 0.3703], ["Si", 0.2406, 0.993, 0.3384], ["Si", 0.251, 0.5017, 0.3363], ["Si", 0.7623, 0.0109, 0.3375], ["Si", 0.7501, 0.4978, 0.3396], ["Ge", 0.9982, 0.25, 0.3415], ["Ge", 0.0007, 0.7474, 0.3396], ["Ge", 0.5009, 0.2513, 0.3359], ["Ge", 0.5014, 0.7533, 0.3363], ["Ge", 0.1264, 0.1236, 0.2957], ["Ge", 0.3736, 0.3764, 0.2957], ["Ge", 0.1264, 0.6236, 0.2957], ["Ge", 0.3736, 0.8764, 0.2957], ["Ge", 0.6264, 0.1236, 0.2957], ["Ge", 0.8736, 0.3764, 0.2957], ["Ge", 0.6264, 0.6236, 0.2957], ["Ge", 0.8736, 0.8764, 0.2957], ["Ge", 0.0014, 0.9986, 0.2525], ["Ge", 0.2486, 0.2514, 0.2525], ["Ge", 0.0014, 0.4986, 0.2525], ["Ge", 0.2486, 0.7514, 0.2525], ["Ge", 0.5014, 0.9986, 0.2525], ["Ge", 0.7486, 0.2514, 0.2525], ["Ge", 0.5014, 0.4986, 0.2525], ["Ge", 0.7486, 0.7514, 0.2525], ["Ge", 0.3736, 0.1236, 0.2102], ["Ge", 0.3736, 0.6236, 0.2102], ["Ge", 0.8736, 0.1236, 0.2102], ["Ge", 0.8736, 0.6236, 0.2102], ["Si", 0.1264, 0.3764, 0.2102], ["Si", 0.1264, 0.8764, 0.2102], ["Si", 0.6264, 0.3764, 0.2102], ["Si", 0.6264, 0.8764, 0.2102], ["Si", 0.2486, 0.9986, 0.1689], ["Si", 0.2486, 0.4986, 0.1689], ["Si", 0.7486, 0.9986, 0.1689], ["Si", 0.7486, 0.4986, 0.1689], ["Ge", 0.0014, 0.2514, 0.1689], ["Ge", 0.0014, 0.7514, 0.1689], ["Ge", 0.5014, 0.2514, 0.1689], ["Ge", 0.5014, 0.7514, 0.1689], ["Ge", 0.1264, 0.1236, 0.1267], ["Ge", 0.3736, 0.3764, 0.1267], ["Ge", 0.1264, 0.6236, 0.1267], ["Ge", 0.3736, 0.8764, 0.1267], ["Ge", 0.6264, 0.1236, 0.1267], ["Ge", 0.8736, 0.3764, 0.1267], ["Ge", 0.6264, 0.6236, 0.1267], ["Ge", 0.8736, 0.8764, 0.1267], ["Ge", 0.0001, 0.9961, 0.0838], ["Ge", 0.2533, 0.2467, 0.0818], ["Ge", 0.9962, 0.5022, 0.0804], ["Ge", 0.2438, 0.7515, 0.086], ["Ge", 0.4985, 0.0034, 0.0805], ["Ge", 0.7471, 0.2534, 0.0834], ["Ge", 0.4965, 0.5043, 0.0856], ["Ge", 0.7539, 0.7509, 0.0829], ["Ge", 0.3707, 0.1218, 0.0332], ["Ge", 0.3586, 0.6163, 0.0428], ["Ge", 0.8666, 0.1204, 0.0407], ["Ge", 0.8641, 0.6254, 0.0336], ["Si", 0.1313, 0.3775, 0.0407], ["Si", 0.1628, 0.9062, 0.0447], ["Si", 0.6249, 0.3892, 0.0452], ["Si", 0.6409, 0.8863, 0.0412], ["Si", 0.2479, 0.0664, 0.9736], ["Si", 0.2672, 0.4744, 0.9962], ["Si", 0.7606, 0.996, 0.9927], ["Si", 0.7336, 0.4799, 0.9932], ["Ge", 0.0303, 0.2182, 0.0063], ["Ge", 0.0252, 0.7716, 0.0177], ["Ge", 0.4871, 0.2846, 0.0044], ["Ge", 0.4972, 0.7554, 0.0146], ["O", 0.5657, 0.5666, 0.8116], ["Al", 0.6525, 0.1796, 0.9271], ["O", 0.6154, 0.2231, 0.7469], ["O", 0.0097, 0.2026, 0.7803], ["O", 0.1785, 0.837, 0.8088], ["O", 0.2718, 0.8485, 0.5595], ["P", 0.9638, 0.8883, 0.9433], ["P", 0.5715, 0.7584, 0.8904], ["O", 0.1815, 0.4681, 0.7682], ["O", 0.6989, 0.0291, 0.7036], ["O", 0.9511, 0.655, 0.6412], ["O", 0.4858, 0.985, 0.5755], ["O", 0.3382, 0.2624, 0.7678], ["O", 0.9976, 0.1301, 0.5525], ["O", 0.0687, 0.6311, 0.906], ["Al", 0.8925, 0.3439, 0.9385], ["P", 0.8564, 0.7015, 0.7565], ["O", 0.2301, 0.4523, 0.5065], ["P", 0.5615, 0.9067, 0.6011], ["O", 0.818, 0.9031, 0.8339], ["O", 0.3721, 0.3576, 0.4383], ["O", 0.2736, 0.7033, 0.9186], ["O", 0.0002, 0.9724, 0.7995], ["O", 0.7179, 0.8314, 0.6716], ["P", 0.2243, 0.176, 0.4981], ["Al", 0.0148, 0.2565, 0.8299], ["O", 0.3546, 0.5251, 0.8155], ["P", 0.7046, 0.6966, 0.6832], ["P", 0.8661, 0.9466, 0.7944], ["O", 0.4786, 0.4508, 0.7569], ["O", 0.8674, 0.9016, 0.9785], ["O", 0.6414, 0.6713, 0.4402], ["O", 0.8558, 0.8412, 0.7616], ["O", 0.0243, 0.4228, 0.5437], ["P", 0.4196, 0.8527, 0.4825], ["O", 0.465, 0.8428, 0.8904], ["O", 0.1285, 0.9408, 0.7414], ["Al", 0.5018, 0.2998, 0.7685], ["O", 0.8765, 0.4546, 0.6682], ["O", 0.3487, 0.4805, 0.6239], ["O", 0.9012, 0.7326, 0.4911], ["P", 0.1034, 0.4031, 0.5077], ["P", 0.4553, 0.5552, 0.7857], ["O", 0.1682, 0.3144, 0.8284], ["O", 0.5638, 0.2475, 0.9617], ["O", 0.7566, 0.3521, 0.5384], ["O", 0.8814, 0.3335, 0.8294], ["O", 0.403, 0.963, 0.5062], ["P", 0.1518, 0.813, 0.5758], ["O", 0.1264, 0.0896, 0.0023], ["O", 0.2754, 0.0752, 0.5969], ["O", 0.4815, 0.8863, 0.4419], ["P", 0.1949, 0.8829, 0.7028], ["O", 0.6906, 0.8987, 0.5795], ["O", 0.7697, 0.6426, 0.7839], ["P", 0.1972, 0.5933, 0.9132], ["P", 0.9589, 0.8315, 0.5124], ["O", 0.6696, 0.5334, 0.5088], ["O", 0.0048, 0.2442, 0.9524], ["P", 0.7825, 0.9854, 0.5585], ["O", 0.9467, 0.405, 0.7533], ["O", 0.2257, 0.1563, 0.9368], ["P", 0.6254, 0.9371, 0.6827], ["O", 0.2126, 0.0641, 0.5205], ["O", 0.892, 0.2691, 0.6007], ["Al", 0.2695, 0.2025, 0.812], ["Al", 0.0358, 0.5156, 0.7738], ["O", 0.458, 0.5298, 0.47], ["O", 0.9175, 0.4446, 0.8996], ["O", 0.3695, 0.2038, 0.8536], ["O", 0.0046, 0.9344, 0.4835], ["O", 0.1021, 0.2802, 0.7192], ["O", 0.0557, 0.533, 0.8274], ["O", 0.3705, 0.6245, 0.6818], ["O", 0.4306, 0.6699, 0.7628], ["O", 0.3101, 0.8329, 0.7179], ["Al", 0.387, 0.3913, 0.4953], ["O", 0.7399, 0.0527, 0.5239], ["Al", 0.2105, 0.4712, 0.8258], ["O", 0.2181, 0.152, 0.4511], ["O", 0.5259, 0.7883, 0.6146], ["O", 0.2363, 0.5053, 0.8818], ["O", 0.4891, 0.3688, 0.8904], ["O", 0.5356, 0.3568, 0.5153], ["Al", 0.5741, 0.6332, 0.4849], ["O", 0.6799, 0.8029, 0.9149], ["O", 0.1705, 0.5456, 0.6668], ["O", 0.0236, 0.0053, 0.9359], ["Al", 0.7418, 0.1462, 0.737], ["O", 0.0911, 0.9073, 0.601], ["O", 0.8166, 0.682, 0.7122], ["O", 0.6002, 0.1269, 0.4409], ["O", 0.0263, 0.4413, 0.4706], ["O", 0.6944, 0.482, 0.8676], ["O", 0.1126, 0.7884, 0.6851], ["O", 0.1137, 0.2634, 0.5024], ["O", 0.2811, 0.9393, 0.9549], ["O", 0.0461, 0.7957, 0.9633], ["Al", 0.5831, 0.4877, 0.9055], ["O", 0.7109, 0.0572, 0.9533], ["O", 0.2992, 0.7936, 0.4688], ["O", 0.5239, 0.8819, 0.705], ["Al", 0.7925, 0.7992, 0.8738], ["P", 0.1409, 0.9465, 0.7891], ["Al", 0.0808, 0.1439, 0.9173], ["P", 0.9827, 0.2757, 0.7422], ["O", 0.3772, 0.3904, 0.9845], ["O", 0.834, 0.0524, 0.5962], ["P", 0.307, 0.5128, 0.6646], ["O", 0.9822, 0.6572, 0.759], ["O", 0.6531, 0.5012, 0.9541], ["O", 0.4654, 0.7902, 0.9667], ["O", 0.5932, 0.9894, 0.6405], ["O", 0.849, 0.5172, 0.5942], ["P", 0.6647, 0.3964, 0.5089], ["O", 0.5439, 0.2949, 0.8211], ["Al", 0.1586, 0.0351, 0.6253], ["O", 0.9103, 0.8403, 0.9058], ["O", 0.5271, 0.6335, 0.9013], ["O", 0.6395, 0.7514, 0.8489], ["O", 0.7355, 0.622, 0.6465], ["Al", 0.7013, 0.6063, 0.8313], ["P", 0.4921, 0.2592, 0.8616], ["O", 0.3366, 0.2453, 0.5075], ["O", 0.1373, 0.6343, 0.4412], ["Al", 0.4367, 0.7307, 0.713], ["O", 0.772, 0.2751, 0.9121], ["O", 0.8446, 0.6559, 0.8583], ["O", 0.8178, 0.8876, 0.4329], ["O", 0.0258, 0.118, 0.6294], ["O", 0.2045, 0.062, 0.8008], ["O", 0.8472, 0.3951, 0.9849], ["Al", 0.3597, 0.8272, 0.9307], ["O", 0.2051, 0.9869, 0.6741], ["O", 0.0717, 0.7878, 0.5363], ["Al", 0.3329, 0.9976, 0.557], ["O", 0.8772, 0.2152, 0.7212], ["Al", 0.8827, 0.3882, 0.5682], ["O", 0.4963, 0.7572, 0.5029], ["Al", 0.103, 0.6717, 0.649], ["P", 0.8649, 0.5497, 0.6387], ["P", 0.9478, 0.1468, 0.593], ["O", 0.5929, 0.6666, 0.704], ["Al", 0.2368, 0.3552, 0.7353], ["O", 0.5718, 0.1645, 0.8822], ["Al", 0.8008, 0.3696, 0.8694], ["O", 0.7984, 0.049, 0.7776], ["O", 0.0272, 0.1663, 0.8712], ["O", 0.3172, 0.4077, 0.6952], ["Al", 0.9706, 0.5683, 0.8707], ["O", 0.707, 0.3498, 0.4661], ["O", 0.199, 0.5292, 0.9567], ["O", 0.8827, 0.8891, 0.5471], ["O", 0.1571, 0.6979, 0.5994]]}, "definitions": "The barrier for holes is the channel's valence edge less the insulator's, and that for electrons is the insulator's conduction edge less the channel's. By our own rule, the glass's valence edge passes over one filled level for every 20 anions, which in oxides usually puts it 0.2 to 0.7 eV under the highest, and with nitrogen can put it further. Its conduction edge passes over up to as many empty levels that are spread over fewer than ten atoms.", "run_times": ["r²SCAN and HSE06 on the channel's crystal in our DFT code (8 atoms): 227 s on 16 vCPUs (AMD EPYC).", "melt, quench and vibrations of the glass with PET-MAD, 6 runs (114 atoms): 1,860 to 2,666 s each on 4 vCPUs (AMD EPYC, Intel Xeon).", "r²SCAN relaxation of the glass in our DFT code, 6 runs (114 atoms): 264 to 468 s each on 16 vCPUs (AMD EPYC, Intel Xeon).", "levels of the glass in our DFT code, once with HSE06 and twice with dielectric-dependent PBE0, 6 runs (114 atoms): 201 to 422 s each on 16 vCPUs (AMD EPYC).", "melt and quench of the insulator on the channel with PET-MAD, 10 runs (242 atoms): 917 to 1,650 s each on 16 vCPUs (AMD EPYC).", "r²SCAN relaxation of the stack in our DFT code, 10 runs (242 atoms): 209 to 518 s each on 16 vCPUs (AMD EPYC, Intel Xeon)."]}